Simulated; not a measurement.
{"material": "amorphous In₇₀Ga₃₀ oxide", "nominal_atomic_percent": {"Ga": 12.0, "In": 28.0, "O": 60.0}, "how_its_cells_were_made": "The learned potential PET-MAD-S 1.6 cooled 6 melts of about 100 atoms (starting temperature 3200 to 3800 K) at 73 to 210 K/ps, with its pressure corrected to DFT's, to 45% of their starting temperature, and then to 300 K in a few ps. VASP, in r²SCAN+rVV10 without spin, then relaxed each glass's atoms and volume at 0 K. Springs kept the hot anions from pairing. So fast a quench leaves more disorder than a real glass has, and the composition may really crystallise or unmix.", "cell": "Number 6 of 6. One cell's values scatter about the glass's.", "atoms_in_the_cell": {"Ga": 12, "In": 28, "O": 60}, "structure": {"method": "A learned potential's quench, last relaxed in r²SCAN+rVV10 by our DFT code.", "cubic_cell_side_angstrom": 10.99, "positions_angstrom": {"Ga": [[5.28, 2.68, 1.0], [6.08, 5.14, 9.64], [3.95, 7.74, 2.55], [6.0, 2.76, 6.9], [8.33, 4.56, 5.66], [4.14, 8.75, 5.6], [1.49, 8.25, 7.5], [1.4, 9.8, 2.51], [1.01, 10.75, 5.79], [3.44, 8.72, 10.65], [4.18, 0.97, 5.62], [9.72, 9.73, 0.16]], "In": [[8.16, 0.87, 6.54], [10.05, 10.0, 8.06], [3.39, 10.59, 8.48], [5.96, 5.27, 3.69], [10.55, 2.43, 5.4], [2.59, 1.22, 0.15], [3.04, 6.25, 9.06], [0.29, 4.67, 3.28], [2.51, 2.0, 3.35], [0.1, 5.13, 7.29], [0.82, 7.16, 1.07], [6.44, 9.03, 8.12], [3.33, 4.88, 0.96], [7.93, 4.22, 1.08], [5.58, 6.03, 6.84], [6.68, 1.87, 3.9], [8.43, 3.38, 8.85], [2.75, 4.94, 5.46], [4.85, 10.62, 2.35], [8.73, 7.34, 2.44], [0.65, 7.76, 4.6], [6.92, 0.68, 10.12], [9.02, 7.09, 9.85], [0.34, 4.18, 10.78], [2.71, 3.19, 8.09], [8.69, 10.41, 3.49], [10.29, 1.79, 1.69], [8.6, 7.66, 6.21]], "O": [[2.56, 10.28, 10.44], [10.44, 6.12, 10.92], [8.16, 9.82, 6.99], [10.4, 3.92, 8.95], [2.43, 8.11, 5.86], [5.57, 8.09, 6.53], [2.26, 0.98, 5.27], [9.41, 10.98, 1.62], [1.19, 3.45, 6.61], [1.14, 6.62, 8.24], [7.47, 5.78, 2.34], [3.54, 5.06, 7.39], [4.53, 8.97, 3.82], [0.31, 9.21, 1.16], [2.1, 8.04, 2.77], [3.18, 8.41, 8.72], [7.77, 2.55, 10.77], [7.27, 6.15, 5.32], [10.66, 8.37, 6.51], [6.79, 10.99, 2.92], [6.36, 3.32, 2.38], [7.84, 5.24, 10.17], [3.44, 2.76, 1.41], [0.71, 2.08, 0.22], [9.64, 4.09, 4.44], [1.35, 10.14, 7.56], [2.37, 4.01, 3.71], [6.63, 3.65, 5.19], [8.85, 2.96, 6.74], [5.47, 10.29, 9.32], [2.58, 0.17, 2.16], [6.43, 4.33, 7.93], [8.71, 8.5, 4.17], [2.37, 4.37, 9.91], [5.33, 0.92, 0.58], [4.13, 10.38, 6.54], [7.79, 7.5, 8.25], [5.17, 4.21, 10.93], [3.22, 1.56, 9.16], [10.43, 0.57, 6.51], [4.49, 6.03, 2.28], [10.66, 6.77, 2.93], [6.19, 1.12, 5.84], [8.54, 8.32, 0.64], [0.85, 5.79, 5.23], [5.17, 6.56, 9.03], [8.82, 10.79, 9.8], [10.43, 8.73, 9.61], [0.51, 9.9, 4.17], [0.38, 2.14, 3.44], [2.76, 7.02, 0.09], [4.51, 8.88, 1.16], [8.73, 1.25, 4.46], [9.21, 5.7, 6.89], [4.51, 1.32, 3.78], [4.18, 2.56, 6.63], [1.35, 5.09, 1.48], [9.89, 3.8, 1.54], [4.52, 5.93, 5.02], [7.06, 1.75, 8.24]]}}, "density": {"method": "The volume that VASP's r²SCAN+rVV10 gave after the learned potential's quench.", "known_error": "It was 4% from the measured density (root mean square) in 45 oxide glasses and dense films.", "g_per_cm3": 6.27}, "thermal_conductivity": {"method": "Calculated by the harmonic theory of Allen and Feldman, in r²SCAN+rVV10 without spin, by our plane-wave PAW DFT code. That relaxed the cell's atoms again at its volume, to 0.003 eV/Å, and found its force constants by perturbation theory, at 500 eV and Γ. They were interpolated to 4×4×4 wavevectors, with the long-ranged forces of the Born charges. A mode's diffusivity sums its couplings to the others by the heat flux, and we gave that sum's delta function a Gaussian's standard deviation of 0.99 meV, which is four spacings of the lower half of the modes. The modes have Bose–Einstein statistics, and the structure is frozen at every temperature. Anharmonicity, the long free paths of sound waves, any electrons' heat and a film's interfaces are left out.", "known_error": "It usually reads low, and it failed its check on films. For about 55 bulk oxide glasses at room temperature, it gave a median 0.8 of the measured value, and 0.65 to 1.1 for eight in ten. About a quarter of those were measured as diffusivities, which we multiplied by our own heat capacities. For 19 oxide and nitride films the median was 0.8 too, but that range was 0.5 to 1.6, and it predicted the changes between one laboratory's films no better than assuming none. In–Zn and In–Ga–Zn oxides read 0.45 to 0.75, and no oxide of Hf or Zr could be checked. Other temperatures are nearly unchecked, and the cold values can be much lower still, as Si₃N₄'s was at 100 K.", "cautions": ["Some of these results are doubtful; see the notes after them."], "at_300_k_w_per_m_k": 0.749, "along_x_y_and_z_at_300_k_w_per_m_k": [0.691, 0.776, 0.779], "by_temperature_w_per_m_k": {"100 K": 0.429, "150 K": 0.559, "200 K": 0.647, "250 K": 0.707, "300 K": 0.749, "400 K": 0.799, "500 K": 0.826, "600 K": 0.842}, "notes_on_the_results": {"cautions": ["In this cell, the Bragg reflections are near or over our limit for a glass, so there may be some crystalline order."]}}, "dielectric_response": {"method": "Perturbation theory in r²SCAN+rVV10 by our DFT code, on a shifted 2×2×2 mesh, with the ions' part from the harmonic modes at Γ. One soft mode can dominate that part in a cell.", "known_error": "These weren't themselves checked against measurements. In 356 oxide cells both constants were a median 2% above those of a method in VASP, whose static constant erred by about 25% against measured oxides. That one was 1.6 to 1.8 times too high for five of nine films with much La or Zr, and only 0.4 to 0.6 of the four highest measured constants, those of Nb₂O₅, SrTa₂O₆, LaLuO₃ and a bismuth borate.", "electronic_dielectric_constant": 4.16, "static_dielectric_constant": 13.7, "mean_born_charges_e": {"Ga": 2.92, "In": 3.23, "O": -2.09}}, "notes_on_the_results": {"remarks": ["1 of the 6 melts showed Bragg peaks at first, and ended amorphous only when cooled again, faster."]}, "run_times": ["r²SCAN+rVV10 relaxation, perturbation theory with a field and Allen–Feldman sums in our DFT code (100 atoms): 700 s on 16 vCPUs (AMD EPYC)."]}